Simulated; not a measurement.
{"formula": "ZnP2O6", "space_group": "C2/c", "property": "refractive index and optical absorption", "method": {"name": "r²SCAN by independent particles, moved to HSE06's gap, without excitons, local fields, phonons or spin–orbit coupling", "program": "dft", "known_error": "In our tests on 54 crystals with direct gaps over 1.2 eV, it missed the refractive index measured below the gap by 3% on average, while Abbe numbers were about a quarter too high, and absorption near the edge was often only half the measured."}, "notes": ["The onsets share the error of HSE06's gap. In our tests on 19 crystals other than halides to which it gave over 6 eV, HSE06 missed the measured gap, mostly an edge of absorption, by 0.65 eV on average, and was usually too narrow.", "The remaining notes are on the crystal's structure and ground state.", "The gap in r²SCAN is typically 20 to 30% too narrow, by our tests."], "caution": "The crystal's structure or ground state is in some doubt; see the notes after the results.", "values": {"refractive_index_at_long_wavelengths": 1.64, "electronic_permittivity": 2.69, "refractive_index_at_589_nm": 1.65, "refractive_index_at_589_nm_by_polarisation": {"at 5° from c": 1.63, "along b": 1.66, "nearly perpendicular to the bc plane": 1.67}, "birefringence_at_long_wavelengths": 0.037, "birefringence_at_589_nm": 0.038, "abbe_number": 83, "onset_of_direct_absorption_at_1_per_μm_eV": 7.41, "onset_above_band_gap_eV": 0.32, "onset_of_direct_absorption_at_10_per_μm_eV": 8.71, "direct_absorption_at_589_nm_per_μm": 0, "efficiency_of_an_ideal_solar_cell_0.5_μm_thick_by_direct_absorption_percent": 0.0}, "measured": ["Measured on Zn(PO3)2 (amorphous): refractive index 1.526 (at 546.06 nm, melt-quenched glass).", "Measured on Zn(PO3)2 (amorphous): refractive index 1.526 (at 546.1 nm)."], "structure": {"cell": {"a": 9.752, "b": 8.875, "c": 4.982, "beta": 108.44}, "sites": [["Zn", "4e", 0, 0.1171, 0.25], ["P", "8f", 0.2132, 0.4102, 0.2411], ["O", "8f", 0.1496, 0.2571, 0.1912], ["O", "8f", 0.125, 0.0733, 0.6577], ["O", "8f", 0.148, 0.494, 0.4585]], "relaxed_in": "r²SCAN", "starting_structure": "a calculated one from the Alexandria database"}, "ground_state": {"method": "r²SCAN", "program": "dft", "energy_above_hull_meV_per_atom": 0, "magnetic_order": "none"}, "notes_on_the_results": {"notes": ["Every transition is moved up by 1.36 eV, which makes the least direct gap 7.13 eV, as in HSE06. The band gap in HSE06 is 7.08 eV, and without phonons nothing is absorbed between the two.", "The transition across r²SCAN's least direct gap, at Γ, is forbidden or nearly so: its Kane energy 2|p|²/m is under 0.01 eV. The first transition at that point whose mean Kane energy is 1 eV or more lies 0.10 eV higher.", "Some polarisation reaches 1 per μm at 7.25 eV, and at 8.07 eV all of them do, a spread of 0.82 eV. The first polarisation lies along c and the last along b, 90° apart.", "Up to 14 eV, the mean ε₂, smoothed by 0.1 eV, has a peak of 4.1 at 11.9 eV.", "The remaining notes are on the crystal's structure and ground state.", "The crystal's relaxation moved far from the starting structure."]}, "run_times": {"this_property": ["HSE06 single point with band energies (18 atoms, 30 k-points, bands at 6 k-points): 18 s on 16 vCPUs (AMD EPYC).", "r²SCAN single point with independent-particle optics (18 atoms, 90 k-points, 109 bands, k·p interpolation between the k-points): 49 s on 4 vCPUs (AMD EPYC).", "r²SCAN single point with independent-particle optics (18 atoms, 90 k-points, 1 k-point for the optics, 34 empty bands): 20 s on 4 vCPUs (AMD EPYC).", "Together these used 9.4 vCPU-minutes."]}}